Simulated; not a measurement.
{"formula": "Ca3VCl8", "space_group": "R-3m", "property": "relaxed structure and formation energy", "method": {"name": "r²SCAN+U+rVV10 (U = 1 eV on V)", "program": "dft", "known_error": "On oxides and halides with a U in our tests, it missed measured formation enthalpies by 0.03 eV per atom and volumes by 2% on average. Its competing phases and elements may have used any of our builds. Put on one zero, their energies agreed within 0.13 meV per atom in nine of ten, but about one magnetic run in fifty ended in another state."}, "notes": ["A learned potential took the relaxation's first steps, and DFT finished it. No distortion of lower symmetry was looked for, except any that an order of spins or orbitals brings, so the crystal may be unstable against one.", "The hull is built from a list of measured and predicted phases of these elements, in the same method. Most of those were relaxed by a learned potential and then loosely by DFT, which in a few left the potential's cell as it was.", "The energies of the metals with a U, and of O₂, F₂ and Cl₂, each have a shift that is fitted to measured formation enthalpies.", "A label such as Cl1 counts that element's sites, in the structure's order.", "The formation energy is relative to fcc Ca, V's fitted energy and Cl₂'s fitted energy.", "Our list of phases has no other structure of this formula, so none was compared.", "Its gap is called direct or indirect in the zone of the magnetic cell, which is twice as large as the crystal's primitive cell and folds its bands.", "In our tests on five chlorides and bromides, the gap in r²SCAN with a U was up to 1.5 eV too narrow.", "r²SCAN+U+rVV10 can choose the wrong magnetic order, or give one to a crystal that really has none."], "caution": "Some of these results are doubtful; see the notes after them.", "values": {"formation_energy_eV_per_atom": -2.415, "energy_above_hull_meV_per_atom": 41, "band_gap_eV": 3.26, "gap_is_direct": true, "least_direct_gap_eV": 3.26, "density_g_per_cm3": 2.42, "volume_Å3_per_atom": 25.99, "magnetic_order": "antiferromagnetic", "kind_of_order_is_decided_in_this_method": false, "net_moment_μB_per_formula_unit": 0.0, "dimensions_of_bonding": 2, "is_polar": false, "nearest_neighbours_Å": {"V–Cl": 2.54, "Ca–Cl": 2.69}, "neighbours": {"Ca": "6 Cl (2 at 2.69 and 4 at 2.75 Å) [CaCl₆ octahedron, angles 79 to 101°]", "V": "6 Cl at 2.54 Å [VCl₆ octahedron, angles 87 to 93°]", "Cl1": "3 Ca at 2.69 Å", "Cl2": "1 V at 2.54 Å and 2 Ca at 2.75 Å"}, "shortest_distances_of_other_pairs_Å": {"Ca–Ca": 3.96, "Ca–V": 3.96}, "lowest_mixture_of_other_formulas": [{"formula": "CaCl2", "space_group": "Pbca", "share_of_atoms": 0.75, "formation_energy_eV_per_atom": -2.734, "structure_is_by_analogy": true}, {"formula": "VCl2", "space_group": "P-3m1", "share_of_atoms": 0.25, "formation_energy_eV_per_atom": -1.623, "structure_is_from": "the Materials Project"}], "energy_above_that_mixture_meV_per_atom": 41}, "structure": {"cell": {"a": 7.927, "c": 17.194}, "sites": [["Ca", "9d", 0.5, 0, 0.5], ["V", "3b", 0, 0, 0.5], ["Cl", "6c", 0, 0, 0.2489], ["Cl", "18h", 0.1552, 0.8448, 0.5805]], "relaxed_in": "r²SCAN+U+rVV10 (U = 1 eV on V)", "before_relaxation": {"source": "a calculated one from the Alexandria database", "space_group": "R-3m", "cell": {"a": 7.979, "c": 19.308}, "sites": [["Ca", "9d", 0.5, 0, 0.5], ["V", "3b", 0, 0, 0.5], ["Cl", "6c", 0, 0, 0.2414], ["Cl", "18h", 0.1537, 0.8463, 0.5718]]}}, "notes_on_the_results": {"notes": ["Through its 6 Cl, Ca shares edges with 4 Ca and 2 V. Through its 6 Cl, V shares edges with 6 Ca.", "The strongest bonds, judged by their lengths, form layers, and the shortest contact between those is Cl–Cl at 3.62 Å.", "The CaCl₂ in the mixture lies 10 meV per atom below a measured form, which is in space group Pnnm (COD 1011280).", "The magnetic order is undecided, since the lowest states are too close to rank with confidence. The spins lie 7.3 Å or more apart and hardly couple, so they would be paramagnetic at all but the lowest temperatures.", "The gap depends on the order: in r²SCAN+U+rVV10 and on the same k-points, another state, with a net moment of 3.0 μB per formula unit, has a gap that is 0.10 eV narrower.", "Occupations of the d shells' natural orbitals, out of 1 for each spin, with U = 1 eV on V: V, majority 0.99 × 3, 0.15 × 2 and minority 0.12 × 2, 0.03 × 3."]}, "run_times": {"relaxation_and_ground_state": ["The learned potential PET-OMat, first guess at the structure, which DFT may not use (12 atoms): 11 s on 4 vCPUs (AMD EPYC).", "r²SCAN+U+rVV10 single point, 5 runs (12 atoms): from 4 s (3×3×3 k-mesh, light settings) to 21 s (4×4×4 k-mesh, spin-polarised, light settings) on 4 vCPUs, summing to 60 s.", "r²SCAN+U+rVV10 single point, 8 runs (spin-polarised, light settings): from 9 s (12 atoms, 98 k-points) to 29 s (24 atoms, 64 k-points) on 16 vCPUs (Intel Xeon), summing to 1.9 min.", "r²SCAN+U+rVV10 relaxation, 5 runs (spin-polarised): from 6 s (12 atoms, 3×3×3 k-mesh, 2 steps) to 65 s (24 atoms, 108 k-points, 2 steps) on 16 vCPUs (Intel Xeon), summing to 2.1 min.", "r²SCAN+U+rVV10 single point with band energies, 3 runs (24 atoms, 108 k-points, spin-polarised): from 49 s (bands at 22 k-points) to 61 s (bands at 68 k-points) on 16 vCPUs (Intel Xeon), summing to 2.8 min.", "Together these used 1.9 vCPU-hours."]}}